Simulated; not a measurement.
{"series": "Guests making the same hops into vacancies of amorphous Ru₈₀P₂₀, in which only the guest changes", "guest": "In", "host": "amorphous Ru₈₀P₂₀", "what": "One In atom on a site of Ru, hopping into a vacancy of that site's element beside it. A real glass needn't diffuse by vacancies, which can close up, above all when it's warm.", "method": "Plane-wave PAW DFT in our DFT code, in neutral cells at the host's own lattice, with a Gaussian smearing of 0.1 eV and no vibrational terms. r²SCAN relaxed the atoms to about 0.025 eV/Å, and ran climbing-image elastic bands to 0.06, at the one k-point (¼, ¼, ¼) and without the program's default test that a top has only one unstable direction. Its energies are single points with a search for lower electronic states, on a shifted 2×2×2 mesh, with a smooth cutoff centred on 510 eV, and are extrapolated to no smearing. PBEsol and RPBE have the same structures, scaled to the host's volume in that functional, with no relaxation or search of their own, so a very low barrier can come out negative. They start from r²SCAN's state, or for a foreign guest from V to Ni afresh, with a moment on it.", "search": "The learned potential PET-MAD-S 1.6 tried 96 random vacancies, each with up to three of its nearest like atoms. 89 stayed open at both ends of a hop with a barrier, and each took its easiest such hop. r²SCAN ran 12 of them for the host's own atom, and these are among those that it confirmed. So they aren't a fair sample of all its sites, and probably favour that atom over a guest. A guest starts from that atom's band. The potential also relaxed three bowed paths for it, and r²SCAN ran the lowest that went another way, if that was about as low. Other neighbours' hops, and the vacancy's way back round the guest, weren't tried.", "definitions": "The substitution energy is that of exchanging a host atom for the guest, with both elements as reservoirs. It and the binding count from any lower state to which the host relaxed once its atom was put back (host_settled_by_eV). A vacancy's formation energy is against its own element too. The binding is positive where the guest makes the vacancy cheaper to form. The barrier is the path's top over its start. The activation over the host's own atom is the guest's barrier, less that atom's on the same hop and less the binding. An element's reference is its crystal, relaxed in each functional: body-centred tetragonal In; hexagonal close-packed Ru. A rate is (kT/h) exp(−barrier/kT), with that prefactor assumed, for a guest that is already at the start. It ignores the hop back, and so is no rate of diffusion. Neighbours lie within 0.45 Å of the sum of the two covalent radii. Charges and volumes are Bader's, and are null where the program warned of unstable basins at or beside the guest, and for Be, whose charges proved erratic. Moments are Hirshfeld's, and in a host that is otherwise no magnet a small one on the cell alone may be an artefact. atoms_near lists those within 3.6 Å of the guest, by their x, y and z from it in Å. band is at the one k-point, and gives each image's distance of the guest from its start in Å, and its energy in eV. Of the other bands, an unfinished one was usually stopped as too high, so its top is no saddle, and one to no well ends under 0.05 eV below its top. band's_warnings are the program's own codes. estimated_change_at_a_relaxed_volume_eV comes from the pressures and the bulk modulus, and isn't included in any value.", "lab_check": "This missed its check. In 16 cases in Pd–Cu–Si and Fe–Ni–B glasses, changes between guests in the main method's mean activation over the host's own atom were set against those in measured activation energies of diffusion (as tabulated by Faupel et al., Rev. Mod. Phys., 2003). They were off by a mean of 0.92 eV, or 105% of their measured size, and 20 of the 45 over 0.3 eV had the right sign. No barrier, binding, substitution energy or vacancy's energy was checked by itself.", "known_errors": "Sites differ, and one guest's barriers in one host scatter by a median 60% of their mean. A missed path leaves a barrier too high. Twice as many bowed paths from another seed moved 48 barriers by a mean of 0.000 eV (0.0% of their mean size). Going from the one k-point to the mesh moved 1309 barriers of voids and vacancies by a mean of 0.05 eV (5% of their mean size), and a 3×3×3 mesh then moved 16 voids' barriers by a mean of 0.02 eV (1% of their mean size). VASP's r²SCAN, on the same structures, differed from 23 barriers by a mean of 0.005 eV (0.5% of their mean size). The test of a top's order left 13 voids' barriers unchanged, 12 of them in metallic glasses. Three more, in trial cells of nitrides, gave no comparison, as the repeat found a lower start. No larger cell was tried.", "the_host": {"cells": "3 periodic cells with no surface, chosen from four or five for a low energy and no strong Bragg peak, though so small a cell can be partly ordered or demixed. Learned potentials quenched them from the melt (NEP89, under 1 GPa, at about 2 and 40 K/ps). The learned PET-MAD-S 1.6 annealed each briefly and kept whichever of 500 or more local disturbances, swaps of unlike atoms among them, lowered it, and r²SCAN relaxed it to about zero stress. Such a glass can still settle further, and a deposited film can be more porous, less pure or crystalline.", "atoms_in_a_cell": {"P": 20, "Ru": 80}, "in_r²SCAN_without_spin": {"density_g_cm3": 10.66, "one_cell's_rough_bulk_modulus_GPa": 290, "states_at_the_Fermi_level_per_eV_and_atom": 0.82, "mean_Bader_charges_e": {"P": -0.18, "Ru": 0.04}}}, "over_the_hops": {"on_Ru_sites": {"substitution_energy_eV": {"count": 4, "mean": {"r²SCAN": 0.21, "PBEsol": 0.34, "RPBE": 0.44}, "r²SCAN's_range": [-0.29, 0.81], "r²SCAN's_standard_error": 0.23, "methods'_agreement_beyond_0.05_eV": {"on_each_member's_sign": {"agree": 3, "disagree": 0, "too_close_to_tell": 1}, "on_each_pair's_order": {"agree": 6, "disagree": 0}}}, "binding_to_the_vacancy_eV": {"count": 3, "mean": {"r²SCAN": 0.51, "PBEsol": 0.55, "RPBE": 0.51}, "r²SCAN's_range": [0.33, 0.7], "r²SCAN's_standard_error": 0.11, "methods'_agreement_beyond_0.05_eV": {"on_each_member's_sign": {"agree": 3, "disagree": 0}, "on_each_pair's_order": {"agree": 3, "disagree": 0}}}, "barrier_eV": {"count": 2, "mean": {"r²SCAN": 0.57, "PBEsol": 0.54, "RPBE": 0.51}, "r²SCAN's_range": [0.54, 0.6], "r²SCAN's_standard_error": 0.03, "methods'_agreement_beyond_0.05_eV": {"on_each_member's_sign": {"agree": 2, "disagree": 0}, "on_each_pair's_order": {"agree": 0, "disagree": 1}}}, "activation_over_the_host's_own_atom_eV": {"count": 2, "mean": {"PBEsol": -1.1, "RPBE": -1.0}, "r²SCAN's_range": [-0.46], "r²SCAN's_standard_error": 0.55, "methods'_agreement_beyond_0.05_eV": {"on_each_member's_sign": {"agree": 2, "disagree": 0}, "on_each_pair's_order": {"agree": 1, "disagree": 0}}}}}, "hops": [{"hop": 1, "cell": 1, "between_sites_of": "Ru", "doubts": ["Some of these results are doubtful; see the notes after them."], "barrier_eV": {"r²SCAN": 0.6, "PBEsol": 0.49, "RPBE": 0.5}, "end_over_start_eV": {"r²SCAN": 0.6, "PBEsol": 0.49, "RPBE": 0.5}, "substitution_energy_eV": {"r²SCAN": 0.21, "PBEsol": 0.38, "RPBE": 0.46}, "binding_to_the_vacancy_eV": {"r²SCAN": 0.5, "PBEsol": 0.52, "RPBE": 0.49}, "activation_over_the_host's_own_atom_eV": {"PBEsol": -1.82, "RPBE": -1.56}, "barrier_of_the_host's_own_atom_eV": {"PBEsol": 1.78}, "vacancy's_formation_energy_with_no_guest_eV": {"r²SCAN": 1.56, "PBEsol": 1.79, "RPBE": 1.5}, "log10_of_the_hop's_rate_per_s": {"100 °C": {"r²SCAN": 4.8, "PBEsol": 6.3, "RPBE": 6.1, "spread": 1.5}, "400 °C": {"r²SCAN": 8.6, "PBEsol": 9.5, "RPBE": 9.4, "spread": 0.9}}, "in_r²SCAN": {"with_no_vacancy": {"distance_from_the_site_Å": 0.2, "neighbours": {"P": {"count": 1, "shortest_Å": 2.67, "mean_Å": 2.67}, "Ru": {"count": 11, "shortest_Å": 2.65, "mean_Å": 2.84}}, "charge_e": 0.66, "volume_Å³": 13.9, "moment_μB": 0.0}, "at_the_start": {"neighbours": {"P": {"count": 1, "shortest_Å": 2.7, "mean_Å": 2.7}, "Ru": {"count": 10, "shortest_Å": 2.64, "mean_Å": 2.83}}, "charge_e": 0.62, "volume_Å³": 15.0, "moment_μB": 0.0, "atoms_near": "Ru -0.89 1.94 -1.55; Ru 1.33 0.37 2.25; Ru -1.82 1.69 0.92; Ru 1.80 -1.91 0.32; P 0.67 -1.85 -1.85; Ru -1.34 -0.68 -2.39; Ru -0.70 -2.60 0.91; Ru -2.73 -0.95 0.15; Ru 2.90 0.73 -0.07; Ru 1.42 1.68 -2.18; Ru -1.41 -0.24 2.75; P -0.13 2.06 2.67"}, "at_the_top": {"neighbours": {"P": {"count": 2, "shortest_Å": 2.75, "mean_Å": 2.76}, "Ru": {"count": 10, "shortest_Å": 2.6, "mean_Å": 2.86}}, "charge_e": 0.66, "volume_Å³": 15.0, "moment_μB": 0.0, "atoms_near": "Ru -1.78 -0.03 -1.90; Ru 2.30 -1.28 -0.23; Ru 0.49 -1.70 2.01; P 0.55 2.69 0.22; Ru -2.66 -0.38 0.61; P -1.00 -0.07 2.58; Ru 0.95 -0.26 -2.59; Ru 2.42 1.47 -0.58; Ru -1.89 2.23 -0.13; Ru 2.31 0.42 1.88; Ru -0.11 2.10 2.32; Ru 0.19 2.36 -2.08"}, "moving_most_across_the_top": "Ru, 6.1 Å from the guest", "at_the_end": {"neighbours": {"P": {"count": 2, "shortest_Å": 2.75, "mean_Å": 2.76}, "Ru": {"count": 10, "shortest_Å": 2.6, "mean_Å": 2.86}}, "charge_e": 0.66, "volume_Å³": 15.0, "moment_μB": 0.0}, "jump_Å": 2.12, "neighbours_left_behind": 6, "other_atoms_that_moved_over_1_Å": [], "band": [[0.0, 0.0], [0.2, 0.13], [0.5, 0.29], [0.6, 0.2], [0.8, 0.01], [1.6, 0.14], [1.9, 0.4], [2.0, 0.62], [2.1]], "band's_warnings": ["barrier_unreliable"], "moved_with_spin": false, "rise_in_the_cell's_pressure_from_start_to_top_GPa": -0.04, "estimated_change_at_a_relaxed_volume_eV": {"barrier": 0.0}}, "notes_on_the_results": {"doubts": ["The end lies under 0.05 eV below the top, on the band or in the single points, so the guest may fall straight back."]}}, {"hop": 2, "cell": 1, "between_sites_of": "Ru", "no_barrier": "From both sites the guest relaxed to within 1 Å of one place, so it makes no hop between them.", "substitution_energy_eV": {"r²SCAN": -0.29, "PBEsol": -0.12, "RPBE": -0.01}, "binding_to_the_vacancy_eV": {"r²SCAN": 0.7, "PBEsol": 0.79, "RPBE": 0.7}, "barrier_of_the_host's_own_atom_eV": {"r²SCAN": 0.57, "PBEsol": 0.5, "RPBE": 0.5}, "vacancy's_formation_energy_with_no_guest_eV": {"r²SCAN": 1.53, "PBEsol": 1.74, "RPBE": 1.46}, "in_r²SCAN": {"with_no_vacancy": {"distance_from_the_site_Å": 0.1, "neighbours": {"Ru": {"count": 11, "shortest_Å": 2.62, "mean_Å": 2.83}}, "charge_e": 0.57, "volume_Å³": 14.7, "moment_μB": 0.0}, "at_the_start": {"neighbours": {"Ru": {"count": 9, "shortest_Å": 2.67, "mean_Å": 2.84}}, "charge_e": 0.67, "volume_Å³": 16.2, "moment_μB": 0.0, "cell's_moment_μB": 0.6, "atoms_near": "Ru 1.22 0.53 2.32; Ru -0.28 1.58 -2.15; Ru 0.29 -2.02 1.77; Ru -1.01 -2.53 -0.71; Ru -2.30 1.64 -0.15; Ru -2.15 -0.28 -1.92; Ru 1.35 2.60 -0.15; Ru -1.49 -0.24 2.56; P 1.15 -0.14 -2.73; Ru -0.77 2.32 1.81; Ru 1.32 -2.29 -2.15; Ru -3.44 -0.56 0.57"}}}, {"hop": 3, "cell": 2, "between_sites_of": "Ru", "doubts": ["Some of these results are doubtful; see the notes after them."], "barrier_eV": {"r²SCAN": 0.54, "PBEsol": 0.59, "RPBE": 0.52}, "end_over_start_eV": {"r²SCAN": 0.51, "PBEsol": 0.56, "RPBE": 0.52}, "substitution_energy_eV": {"r²SCAN": 0.09, "PBEsol": 0.22, "RPBE": 0.31}, "binding_to_the_vacancy_eV": {"r²SCAN": 0.33, "PBEsol": 0.33, "RPBE": 0.34}, "activation_over_the_host's_own_atom_eV": {"r²SCAN": -0.46, "PBEsol": -0.39, "RPBE": -0.44}, "barrier_of_the_host's_own_atom_eV": {"r²SCAN": 0.67, "PBEsol": 0.65, "RPBE": 0.62}, "vacancy's_formation_energy_with_no_guest_eV": {"r²SCAN": 1.16, "PBEsol": 1.36, "RPBE": 1.12}, "log10_of_the_hop's_rate_per_s": {"100 °C": {"r²SCAN": 5.6, "PBEsol": 4.9, "RPBE": 5.8, "spread": 0.9}, "400 °C": {"r²SCAN": 9.1, "PBEsol": 8.7, "RPBE": 9.2, "spread": 0.5}}, "in_r²SCAN": {"with_no_vacancy": {"distance_from_the_site_Å": 0.2, "neighbours": {"P": {"count": 1, "shortest_Å": 2.72, "mean_Å": 2.72}, "Ru": {"count": 12, "shortest_Å": 2.69, "mean_Å": 2.91}}, "charge_e": 0.74, "volume_Å³": 14.3, "moment_μB": 0.0}, "at_the_start": {"neighbours": {"P": {"count": 1, "shortest_Å": 2.72, "mean_Å": 2.72}, "Ru": {"count": 10, "shortest_Å": 2.7, "mean_Å": 2.92}}, "charge_e": 0.69, "volume_Å³": 15.6, "moment_μB": 0.0, "atoms_near": "Ru 2.65 0.04 0.50; P 0.93 2.52 0.44; Ru -2.36 1.18 -0.81; Ru -0.19 -2.50 -1.18; Ru 1.14 -2.08 1.45; Ru -1.13 -0.46 -2.51; Ru -1.68 -1.96 1.11; Ru 0.87 1.27 2.46; P -2.67 -1.19 -0.83; Ru -0.50 2.05 -2.29; Ru -1.19 2.74 1.19; Ru 2.02 2.20 -1.46; Ru -0.87 -0.77 3.20; Ru -2.98 0.69 1.68"}, "at_the_top": {"neighbours": {"P": {"count": 2, "shortest_Å": 2.71, "mean_Å": 2.79}, "Ru": {"count": 9, "shortest_Å": 2.5, "mean_Å": 2.89}}, "charge_e": 0.68, "volume_Å³": 15.5, "moment_μB": 0.0, "atoms_near": "Ru 1.42 1.13 1.72; Ru -2.23 0.24 -1.41; P -0.49 -1.21 -2.37; Ru -2.17 -1.62 0.41; Ru -0.06 -1.34 2.43; Ru 0.22 1.37 -2.42; P 0.73 -2.72 0.54; Ru 2.47 1.16 -0.90; Ru 1.56 -2.00 -1.76; P -0.44 2.84 1.31; Ru 3.19 -0.67 0.52; Ru 0.95 3.15 -0.38; Ru -1.60 2.85 -1.23"}, "moving_most_across_the_top": "P, 3.2 Å from the guest", "at_the_end": {"neighbours": {"P": {"count": 2, "shortest_Å": 2.67, "mean_Å": 2.73}, "Ru": {"count": 8, "shortest_Å": 2.51, "mean_Å": 2.82}}, "charge_e": 0.67, "volume_Å³": 15.2, "moment_μB": 0.0}, "jump_Å": 1.97, "neighbours_left_behind": 7, "other_atoms_that_moved_over_1_Å": [], "band": [[0.0, 0.0], [0.1, 0.11], [0.1, 0.25], [0.1, 0.24], [0.7, 0.44], [1.5, 0.6], [1.8, 0.61], [2.0, 0.58]], "moved_with_spin": false, "rise_in_the_cell's_pressure_from_start_to_top_GPa": 0.52, "estimated_change_at_a_relaxed_volume_eV": {"barrier": -0.01}}, "notes_on_the_results": {"doubts": ["The end lies under 0.05 eV below the top, on the band or in the single points, so the guest may fall straight back."]}}, {"hop": 4, "cell": 3, "between_sites_of": "Ru", "no_barrier": "The guest hardly rests at its start, as its path rises by under 0.05 eV, on the band or in the single points.", "no_binding": "The pair falls from its start with hardly any barrier, so that is no resting place.", "substitution_energy_eV": {"r²SCAN": 0.81, "PBEsol": 0.87, "RPBE": 0.99}, "barrier_of_the_host's_own_atom_eV": {"r²SCAN": 1.0, "PBEsol": 0.92, "RPBE": 0.97}, "vacancy's_formation_energy_with_no_guest_eV": {"r²SCAN": 1.51, "PBEsol": 1.84, "RPBE": 1.46}, "in_r²SCAN": {"with_no_vacancy": {"distance_from_the_site_Å": 0.1, "neighbours": {"P": {"count": 1, "shortest_Å": 2.68, "mean_Å": 2.68}, "Ru": {"count": 11, "shortest_Å": 2.59, "mean_Å": 2.83}}, "charge_e": 0.67, "volume_Å³": 13.6, "moment_μB": 0.0}, "at_the_start": {"neighbours": {"P": {"count": 1, "shortest_Å": 2.67, "mean_Å": 2.67}, "Ru": {"count": 10, "shortest_Å": 2.61, "mean_Å": 2.87}}, "charge_e": 0.69, "volume_Å³": 15.0, "moment_μB": 0.0, "atoms_near": "Ru -1.18 2.28 -0.45; Ru -0.92 -0.84 -2.32; Ru -0.83 -0.48 2.46; P 1.51 -1.00 1.96; Ru 1.22 -2.14 -1.04; Ru 1.68 2.27 -0.31; Ru 2.53 0.17 -1.44; Ru 0.36 1.49 -2.56; P -2.60 0.53 -1.40; Ru -2.89 0.46 0.84; Ru 1.43 1.39 2.35; Ru -1.31 2.10 2.20; Ru 0.20 -2.86 1.69"}}}], "run_times": ["r²SCAN relaxations and elastic bands in our DFT code, for a hop into a vacancy, 4 runs (99 atoms): 25 to 40 s each on one H200.", "searches for lower electronic states, and single points in r²SCAN, PBEsol and RPBE, in our DFT code, 6 runs (99 to 100 atoms): 35 to 132 s each on one H200.", "a search for paths on the learned potential PET-MAD-S 1.6, 4 runs (99 atoms): 71 to 641 s each on 4 vCPUs (AMD EPYC).", "r²SCAN relaxations and elastic bands in our DFT code, for a hop into a vacancy, 4 runs (99 atoms): 15 to 47 s each on one H100.", "searches for lower electronic states, and single points in r²SCAN, PBEsol and RPBE, in our DFT code, 9 runs (99 to 100 atoms): 33 to 131 s each on one H100.", "r²SCAN relaxations in our DFT code, of a guest on the host's site, 4 runs (100 atoms): 122 to 282 s each on 8 vCPUs (AMD EPYC, AMD EPYC 9755).", "r²SCAN relaxation of an element's crystal in our DFT code, 2 runs (1 to 2 atoms): 12 to 19 s each on 8 vCPUs (AMD EPYC).", "PBEsol relaxation of an element's crystal in our DFT code, 2 runs (1 to 2 atoms): 9 to 16 s each on 8 vCPUs (AMD EPYC).", "RPBE relaxation of an element's crystal in our DFT code, 2 runs (1 to 2 atoms): 8 to 20 s each on 8 vCPUs (AMD EPYC)."]}